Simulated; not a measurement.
{"property": "capture of carriers at a defect's level", "host": "α-quartz SiO₂", "formula": "SiO2", "space_group": "P3_221", "defect": "Mg on a site of Si next to an interstitial Na", "symbol": "Mg_Si–Na_i", "level": "(+1/0)", "method": "Every value is calculated by DFT, and not measured, in our plane-wave PAW DFT code. Each is under its method's name: the screened hybrid HSE06; DD-r²SCAN, which is r²SCAN with a share of 1/ε∞ = 0.417 of unscreened exact exchange; the middle-range hybrid HISS; or plain r²SCAN, whose gap is too narrow. The cell has 144 sites, on r²SCAN's lattice, with one mean-value k-point and smooth cutoffs centred on 510 eV (HSE06 and HISS) and 540 eV (DD-r²SCAN and r²SCAN). Each charge's start came from a search of many sites, shapes and spins in r²SCAN and HSE06, on an earlier build. HSE06 relaxed those starts. To find two states that a downhill path joins, one charge's structure is then given the other charge and relaxed. Each method relaxed both states at those spins, and followed each along the line through the minima, with closed shells kept unpolarised. Lower electronic states were searched for at both minima's structures, and not at the other points. The points take a looser SCF tolerance than the default, which moved a test's energy by under 0.2 meV. Where the carrier leaves its orbital on the defect, the difference of the two curves is extended as a straight line. Levels have Kumagai and Oba's correction (Phys. Rev. B 89, 195205), and count from that method's own band edges. The ions beyond the cell are added, as a second vibration that a point charge displaces, to the relaxation energies, Huang–Rhys factors, light, barriers and cross-sections. Cross-sections follow Alkauskas, Yan and Van de Walle (Phys. Rev. B 90, 075202), on each method's anharmonic curves. All take HSE06's electron–phonon coupling with the bands within 26 meV of the edge, uncorrected for the cell's charge, and a point charge's Sommerfeld factor at HSE06's harmonic mean mass. That analysis is by our own code. There is no spin–orbit coupling, dispersion term, vibrational entropy or narrowing of the gap by vibrations.", "lab_check": {"result": "This kind missed most of the marks that were set before it was compared with measurements. Only its levels passed. The figures are HSE06's, mostly for Si, Ge and GaN, and no gate oxide or silicon nitride was checked.", "levels": "Passed in HSE06 and DD-r²SCAN, and missed in the other two. 55 of 57 were found, and missed by 0.13 eV on average (10% of the gap), and by up to 0.67. DD-r²SCAN's missed by 0.13, HISS's by 0.18 and r²SCAN's by 0.28. Differences within a host missed by 0.14 eV, which is 90% of their mean size, though those over 0.2 eV had the right sign in 93% of pairs. The only three in oxides (Ga₂O₃ and ZnO) were all about 0.4 eV too shallow (34 to 71% of their depth). HSE06's gaps of GaN and AlN are 8% too narrow, and the other hybrids' 5 to 16% too wide. Oxides' gaps may be further off.", "relaxation_energies": "Missed. 20 were too large by 0.17 eV on average (53% of the measured mean), as an offset and not a factor, and the other hybrids' were larger still. In GaN about 0.07 eV of that comes from how the measured ones are defined. Changes within a host were good to 28%, and those over 0.1 eV had the right sign in 96% of pairs. Ten phonon energies were 37% too low, largely as they leave out the ions beyond the cell.", "light": "Missed. All 16 energies were too low, by 0.45 eV on average (17%; DD-r²SCAN's missed by 12% and HISS's by 11%) and by up to 1.3 in ZnO, though changes over 0.2 eV within a host all had the right sign. Ten widths in GaN were within 11% on average, but their order was unreliable.", "cross_sections": "Missed badly. 30 of 44 got a value. The 16 that release under three times their relaxation energy were off by a median factor of 10, and by up to 10⁵. The other 14 were off by a median factor of about 6,000, and by up to 10¹⁰ or more, nearly all too low, as were all 7 at attractive centres.", "barriers": "Missed. The cross-sections' own had a value for only 11, which missed by 0.02 eV on average, or as much as their size. Of the 16 classical barriers on the curves, 8 were under 0.1 eV, and the rest were 0.12 to 2.3 eV. So a high barrier or a small cross-section here doesn't show that the real capture is slow."}, "known_error": "A random sample, of 69 levels of 25 defects, was repeated in HSE06 in a cell about twice as large, at one k-point. In gaps over 2 eV the levels moved by 0.3% of the gap on average, the relaxation energies by 1.5% of their mean and the barriers by 5% of theirs. In narrower gaps those were 1.3%, 7% and 27%, the last mostly in a few cases. Cross-sections typically moved under twofold, but at worst by over 10⁵ (in Ge). By the later, fuller set of those repeats, about one in nine distances between the minima, and one in seven Huang–Rhys factors, moved by 10% or more. Searching 26 crossings in all coordinates changed their barriers by about 20% of their mean, and lowered 5 by over 0.1 eV. In a small cell, VASP's HSE06 repeated 172 sums of the two relaxation energies to 0.3% of their mean in the wider gaps, and to 0.5% in the narrower. In one more it ended in another electronic state, and was 55% higher. A barrier that rests on an extended curve is rough. Searching 61 defects again, with three times the random moves, found a lower state at 7 of their 183 stable charges (4%).", "definitions": "Q is the mass-weighted distance along the straight line from the higher charge's minimum (x = 0) to the lower's (x = 1). A charge's relaxation energy is its energy at the other's structure above its own minimum. Its phonon energy is from the cell's curvature along Q about that minimum, and its Huang–Rhys factor counts the phonons in its relaxation. A barrier on the curves is the least classical energy at which the two states meet, with the carrier at its band's edge. Tunnelling or a crossing off the line can make a real activation energy far lower, and a repulsive centre's field adds to it. Marcus's is (released − λ)²/4λ, for the mean relaxation energy λ, where the two are within twofold. A capture is inverted if it releases more than the final charge's relaxation energy. Light's energies are vertical ones, between the level and that band's edge. They're given where they lie in the gap and both charges keep the carrier on the defect, and don't show that it glows. A width is at half height, for a Gaussian. It takes one vibration along the line for all those in the cell, and so is narrower than they would give wherever soft and stiff ones both take part. A cross-section is for direct capture by many phonons alone, into one final structure, and is the coefficient over √(3kT/m), with the density-of-states mass. It leaves out capture through excited or hydrogen-like states, other vibrations, Auger capture and light, so a real one can be far larger. The carrier is taken to be in its band, though many oxides trap holes by themselves. A host's atom between the sites, with an empty site beside it, has sometimes just swung aside by about 1 Å, with its bonds whole. A small v is a vacancy.", "notes_with_values_in_HSE06_unless_they_name_another_method": ["Some of these results are doubtful; see the notes after them."], "band_gap_eV": {"HSE06": 7.82, "DD-r²SCAN": 10.58, "HISS": 8.97, "r²SCAN": 6.61}, "level_above_valence_band_eV": {"HSE06": 2.03, "DD-r²SCAN": 3.3, "HISS": 2.65, "r²SCAN": 0.89}, "distance_between_the_minima_u½Å": {"HSE06": 7.91, "DD-r²SCAN": 10.06, "HISS": 9.55, "r²SCAN": 7.27}, "longest_move_of_an_atom_Å": {"HSE06": 0.83, "DD-r²SCAN": 1.08, "HISS": 1.03, "r²SCAN": 0.73}, "part_of_each_relaxation_energy_from_ions_beyond_the_cell_eV": 0.33, "states": [{"charge": 1, "net_spin_μB": 0, "structure_in_HSE06": "One Mg lies between the sites, with 4 O at 1.86 to 2.16 Å. One Na lies between the sites, with 7 O at 2.28 to 2.81 Å and 1 Si at 2.88 Å. A 4-fold site of Si is empty, 1.50 Å from the Mg and 1.83 Å from the Na. Those two atoms are 2.99 Å apart. Of the host's other atoms, these have drawn together: O–O from 2.65 to 1.44 Å.", "relaxation_energy_eV": {"HSE06": 2.9, "DD-r²SCAN": 4.28, "HISS": 4.02, "r²SCAN": 1.67}, "phonon_energy_meV": {"HSE06": 49, "DD-r²SCAN": 66, "HISS": 64, "r²SCAN": 44}, "Huang_Rhys_factor": {"HSE06": 55.0, "DD-r²SCAN": 63.0, "HISS": 60.0, "r²SCAN": 33.0}}, {"charge": 0, "net_spin_μB": 1, "structure_in_HSE06": "One Mg lies between the sites, with 4 O at 1.84 to 2.23 Å. One Na lies between the sites, with 7 O at 2.15 to 2.70 Å. A 4-fold site of Si is empty, 1.35 Å from the Mg and 1.94 Å from the Na. Those two atoms are 2.91 Å apart.", "relaxation_energy_eV": {"HSE06": 4.69, "DD-r²SCAN": 5.46, "HISS": 5.26, "r²SCAN": 4.42}, "phonon_energy_meV": {"HSE06": 15, "DD-r²SCAN": 15, "HISS": 15, "r²SCAN": 16}, "Huang_Rhys_factor": {"HSE06": 300.0, "DD-r²SCAN": 340.0, "HISS": 330.0, "r²SCAN": 260.0}}], "electron_capture": {"reaction": "Mg_Si–Na_i(+1) + e⁻ → Mg_Si–Na_i(0)", "centre": "attractive", "energy_released_eV": {"HSE06": 5.79, "DD-r²SCAN": 7.28, "HISS": 6.32, "r²SCAN": 5.72}, "barrier_rests_on_an_extended_curve_in": "HSE06, DD-r²SCAN, HISS and r²SCAN", "barrier_on_the_curves_eV": {"HSE06": 0.1, "DD-r²SCAN": "0.3 to 0.4, by where the extension begins", "HISS": 0.09, "r²SCAN": 0.12}, "Marcus's_barrier_eV": {"HSE06": 0.26, "DD-r²SCAN": 0.3, "HISS": 0.15}, "emitted_light_eV": {"HSE06": 1.1, "DD-r²SCAN": 1.82, "HISS": 1.06, "r²SCAN": 1.3}, "its_width_at_0_K_eV": {"DD-r²SCAN": 1.11, "r²SCAN": 1.02}, "doubts_on_the_cross_section": "In HSE06 and r²SCAN the curves cross close to the minimum at which the coupling was taken, where a coupling that is linear in the move vanishes, so the cross-section may be off tenfold or more, mostly by being too small. An attractive centre often captures much faster through its hydrogen-like states.", "direct_multiphonon_cross_section_at_300_K_cm²": {"HSE06": 3.1e-15, "r²SCAN": 2e-15}, "in_HSE06": {"coupling_eV_per_u½Å": 0.087, "coupling_taken_at": "Mg_Si–Na_i(+1)", "Sommerfeld_factor_at_300_K": 25.0, "coefficient_at_300_K_cm³_per_s": 5.1e-08, "cross_section_cm²": {"150 K": 3.8e-15, "450 K": 3.2e-15}, "its_activation_energy_near_300_K_eV": 0.0}}, "hole_capture": {"reaction": "Mg_Si–Na_i(0) + h⁺ → Mg_Si–Na_i(+1)", "centre": "neutral", "energy_released_eV": {"HSE06": 2.03, "DD-r²SCAN": 3.3, "HISS": 2.65, "r²SCAN": 0.89}, "barrier_on_the_curves_eV": {"HSE06": 0.22, "DD-r²SCAN": 0.26, "HISS": 0.39, "r²SCAN": 0.32}, "Marcus's_barrier_eV": {"HSE06": 0.21, "DD-r²SCAN": 0.13, "HISS": 0.21}, "absorbed_light_that_frees_the_carrier_eV": {"HSE06": 6.72, "DD-r²SCAN": 8.76, "HISS": 7.92, "r²SCAN": 5.31}, "no_cross_section": "No usable electron–phonon coupling was obtained."}, "agreement_between_methods": {"the_level_lies": {"in the gap's lower half": "HSE06, DD-r²SCAN, HISS and r²SCAN"}, "the_lower_barrier_on_the_curves_is": {"the electron's": "HSE06, HISS and r²SCAN"}, "the_electron's_capture_is": {"inverted": "HSE06, DD-r²SCAN, HISS and r²SCAN"}, "the_hole's_capture_is": {"not inverted": "HSE06, DD-r²SCAN, HISS and r²SCAN"}, "range_of_λ_among_the_hybrids_as_percent_of_its_mean": 24}, "atoms_in_HSE06": {"orbital_that_takes_the_carrier": "By Löwdin's projections at x = 0.43 and one k-point, which can make like atoms differ, it has 48% on O1 (mostly p) and 38% on O2 (mostly p), and 1% on the half of the atoms that is furthest from the defect.", "bonds_and_near_distances_that_change_most_Å_from_+1_to_0": ["O1–O2 1.442 → 2.577", "O5–Na1 2.805 → 2.546", "O2–Mg1 2.128 → 1.870", "Si1–O2 1.727 → 1.578", "O1–Na1 2.277 → 2.151", "O3–Na1 2.362 → 2.444"], "columns": "atom | place at x = 0, in Å from the defect's middle | move to x = 1, in Å | moments at x = 0 and 1, in μB | Bader charges likewise", "nearest_atoms": ["Mg1 | 0.57 1.05 0.83 | 0.03 -0.17 -0.04 | 0.00 0.00 | 1.77 1.76", "Na1 | -1.04 -0.91 -0.75 | -0.16 0.12 -0.01 | 0.00 0.01 | 0.89 0.88", "O1 | 1.19 -1.29 -0.55 | -0.35 0.11 -0.74 | 0.00 0.75 | -0.82 -0.97", "O2 | 2.03 -0.33 0.13 | 0.23 0.39 0.35 | 0.00 0.14 | -0.88 -1.54", "O3 | -0.20 1.30 -0.84 | -0.09 0.18 0.13 | 0.00 0.00 | -1.67 -1.67", "O4 | -0.48 -0.40 1.48 | -0.06 -0.11 -0.07 | 0.00 0.00 | -1.65 -1.66", "O5 | -1.99 0.86 -2.72 | 0.01 -0.05 0.13 | 0.00 0.00 | -1.68 -1.68", "O6 | 2.90 0.69 2.40 | 0.20 -0.09 0.50 | 0.00 0.01 | -1.67 -1.68", "Si1 | 3.00 -0.69 1.51 | 0.10 0.17 0.17 | 0.00 0.01 | 3.32 3.33", "Si2 | 1.84 -2.36 -1.70 | -0.13 -0.07 -0.19 | 0.00 0.04 | 3.33 3.33"]}, "curves_in_HSE06": {"columns": "x | Q in u½Å | the cell's energy in eV above its own minimum, of Mg_Si–Na_i(+1) | of Mg_Si–Na_i(0). Brackets mark a point that the curve leaves out, as one charge's electrons are changing their state there or before it, and a dash one that wasn't obtained.", "points": ["-0.31 | -2.45 | 2.638 | –", "-0.24 | -1.90 | 1.435 | –", "-0.17 | -1.33 | 0.627 | –", "-0.11 | -0.88 | 0.250 | (5.742)", "0.00 | 0.00 | 0.000 | 4.362", "0.14 | 1.13 | 0.262 | 2.549", "0.29 | 2.26 | 0.811 | 1.377", "0.43 | 3.39 | 1.403 | 0.703", "0.57 | 4.52 | 1.877 | 0.331", "0.71 | 5.65 | 2.182 | 0.131", "0.86 | 6.78 | 2.387 | 0.031", "1.00 | 7.91 | 2.563 | 0.000", "1.30 | 10.31 | 3.013 | 0.151", "1.59 | 12.57 | (3.707) | 0.660", "1.82 | 14.39 | (4.580) | 1.440", "2.05 | 16.21 | (5.815) | 2.633"]}, "repeats": {"HSE06_in_72_sites_at_one_k_point": {"note": "An atom ended 0.5 Å from its start.", "level_above_valence_band_eV": 2.0, "distance_u½Å": 11.98, "relaxation_energies_eV": [3.12, 4.79], "barriers_eV": {"electron": 0.09, "hole": 0.48}, "sum_of_that_cell's_own_two_relaxation_energies_at_those_structures_eV": {"HSE06 in our DFT code": 7.075, "HSE06 in VASP 6.6.1, at 600 eV": 7.026, "the RPA on HSE06's orbitals, in our DFT code, for which one k-point is rough, above all in a narrow gap": 7.172}}, "HSE06_in_288_sites_at_one_k_point": {"note": "An atom ended 0.3 Å from its start.", "level_above_valence_band_eV": 2.09, "distance_u½Å": 8.91, "relaxation_energies_eV": [2.94, 4.75], "barriers_eV": {"electron": 0.08, "hole": 0.22}, "cross_sections_at_300_K_cm²": {"electron": 5e-15}}}, "host_crystal": {"primitive_cell_Å": ["4.9192 0.0000 0.0000", "-2.4596 4.2602 0.0000", "0.0000 0.0000 5.4160"], "supercell_matrix": [[-2, 1, 0], [-2, -3, 0], [2, 1, 2]], "nearest_image_Å": 13, "means_over_directions_in_r²SCAN": {"optical_permittivity": 2.4, "static_permittivity": 4.5, "mean_longitudinal_optical_phonon_meV": 124}, "masses_of_one_band_and_valley_in_HSE06": {"electron": {"density_of_states": 0.49, "harmonic_mean": 0.49}, "hole": {"density_of_states": 4.2, "harmonic_mean": 3.0}}}, "notes_on_the_results": {"notes_with_values_in_HSE06_unless_they_name_another_method": ["In Mg_Si–Na_i(+1), Mg has left its site.", "At the other charge's structure Mg_Si–Na_i(+1) has a lower electronic state than the one whose values are given: by 1.02 eV in HSE06 (net spin 2 μB), 2.47 eV in DD-r²SCAN (net spin 2 μB), 1.79 eV in HISS (net spin 2 μB) and 0.53 eV in r²SCAN (net spin 2 μB).", "This Mg_Si–Na_i(0) lies 0.23 eV above the lowest that was found at that charge, and so is metastable. The level between the two charges' lowest states is at 1.80 eV from the valence band's edge.", "In Mg_Si–Na_i(0), Mg has left its site.", "In HSE06, DD-r²SCAN, HISS and r²SCAN an atom moves by over 0.6 Å, so one straight vibration describes the change only roughly.", "In DD-r²SCAN and HISS an atom ended over 0.25 Å from its start, so the values are for another structure than HSE06's.", "A level that involves a strongly relaxed state can depend on the cell. "]}, "run_times": ["HSE06 relaxation and search for lower electronic states in our DFT code, 4 runs (145 atoms): 22 to 41 s each on one H100.", "HSE06 in our DFT code: both charges' relaxations, the points of both curves, and the searches for lower electronic states, 3 runs (73 to 289 atoms): 167 to 723 s each on one H100.", "HSE06 relaxation of the perfect supercell, and band edges in the primitive cell, in our DFT code, 3 runs (72 to 288 atoms): 14 to 18 s each on one H200.", "HSE06 electron–phonon couplings with the band edges in our DFT code, 2 runs (145 to 289 atoms): 53 to 155 s each on one H100.", "DD-r²SCAN in our DFT code: both charges' relaxations, the points of both curves, and the searches for lower electronic states (145 atoms): 365 s on one H100.", "DD-r²SCAN relaxation of the perfect supercell, and band edges in the primitive cell, in our DFT code (144 atoms): 14 s on one H200.", "HISS in our DFT code: both charges' relaxations, the points of both curves, and the searches for lower electronic states (145 atoms): 367 s on one H100.", "HISS relaxation of the perfect supercell, and band edges in the primitive cell, in our DFT code (144 atoms): 24 s on one H200.", "r²SCAN in our DFT code: both charges' relaxations, the points of both curves, and the searches for lower electronic states (145 atoms): 751 s on 32 vCPUs (AMD EPYC 9755).", "r²SCAN relaxation of the perfect supercell, and band edges in the primitive cell, in our DFT code (144 atoms): 10 s on 32 vCPUs (AMD EPYC).", "two points in the RPA on HSE06's orbitals in our DFT code, in the small cell, 2 runs (73 atoms): 130 to 206 s each on one H100."]}